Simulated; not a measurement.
{"formula": "LaYC", "space_group": "Pmmn", "property": "a calculation that gave no result", "of": {"calculation": "magnetocrystalline anisotropy", "settings": {"functional": "r2SCAN", "self-consistent": false}}, "method": {"name": "magnetocrystalline anisotropy, for the crystal as relaxed in r²SCAN+rVV10", "program": "dft"}, "caution": "The crystal's structure or ground state is in some doubt; see the notes after the results.", "structure": {"origin_choice": 2, "cell": {"a": 3.66, "b": 5.087, "c": 8.201}, "sites": [["La", "2a", 0.25, 0.25, 0.1687], ["Y", "2a", 0.25, 0.25, 0.5903], ["C", "2b", 0.25, 0.75, 0.6185]], "relaxed_in": "r²SCAN+rVV10", "starting_structure": "a calculated one from the Alexandria database"}, "ground_state": {"method": "r²SCAN+rVV10", "program": "dft", "energy_above_hull_meV_per_atom": 31, "magnetic_order": "ferromagnetic", "kind_of_order_is_decided_in_this_method": false}, "notes_on_the_results": {"notes": ["The anisotropy is not settled, since the spins' response to spin–orbit coupling could not be solved.", "The remaining notes are on the crystal's structure and ground state.", "The magnetic order is undecided, since no order with opposed spins was tried. DFT often gives a metal weak moments that the real one lacks, so this one's may not be real."]}, "run_times": {"this_calculation": ["r²SCAN single point with force-theorem magnetic anisotropy, stopped by an error (6 atoms, 360 k-points, spin-polarised): 30 s on 16 vCPUs (Intel Xeon)."]}}